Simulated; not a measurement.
{"property": "adsorption energy", "adsorbate": "PH3", "adsorbate_name": "phosphine", "adsorbate_formula": "H3P", "surface": "bare wurtzite ZnO(10-10)", "series": ["Adsorption of the hydrides of Si, P, S and Cl on bare wurtzite ZnO(10-10), changing the element", "Adsorption of the hydrides of group 15 on bare wurtzite ZnO(10-10), changing the element", "Adsorption of PH3 on the bare nonpolar faces of hexagonal semiconductors, changing the compound", "Adsorption of PH3 on bare oxides, changing the oxide", "Adsorption of PH3 on wurtzite ZnO(10-10), changing how the surface is ended"], "definition": "The energy of the slab with one adsorbate, less those of the relaxed clean slab and the free adsorbate, so that a negative one means binding. It has no zero-point, thermal or spin–orbit term.", "method": "Plane-wave PAW DFT, with a dipole correction and Gaussian smearing of 0.01 eV, extrapolated to none. r²SCAN+rVV10 relaxed the slabs at a cutoff of 570 eV with the Γ point. rev-vdW-DF2, RPBE-D3, HSE06-D3 and ωB97M-V are self-consistent single points on those structures, at 510 eV (570 for ωB97M-V). D3 is the dftd3 library's, with zero damping for RPBE and Becke–Johnson damping for HSE06. The free adsorbate is in a box, at Γ. The DFT code's cutoffs are the middle of a smooth edge, and its single points have its search for lower electronic states. The slab's runs have no spin, and that with the adsorbate was tested for a magnetic state.", "slab": "The slab was cut from the bulk crystal, with 4 bilayers, of which the lowest 2 are held. Its back is bare and relaxed. Its cell has 64 Zn and 64 O, and one adsorbate on one side, which is 0.75 per nm².", "search": "The learned potential PET-MAD with D3 proposed poses from 80 starts and 48 further moves. DFT took a few steps in 10 trials, and went on to relax 4. The search was for the whole molecule, and didn't look for its reactions, whose products may lie much lower. Starts were put in contact, so a barrier may lie between the gas and a structure here.", "known_errors": "Against 25 measured energies of small molecules on bare MgO, TiO₂ and ZnO, r²SCAN+rVV10 passed our check. It missed them by 0.12 eV on average (20% of their mean), always binding too strongly, and changes between like cases by 0.08 eV (23%). The other methods' errors in the energies were 9% in rev-vdW-DF2, 17% in RPBE-D3, 24% in HSE06-D3 and 19% in ωB97M-V. None of those adsorbates had P, so this case counts as unchecked. In 76 adsorptions of molecules on silicon and, less often, its oxide and nitride, mostly weak ones, the mean differences from our values corrected to CCSD(T) were 8% (0.05 eV) for r²SCAN+rVV10, 10% for rev-vdW-DF2, 12% for ωB97M-V, 15% for RPBE-D3 and 17% for HSE06-D3. In 70 random cases, two searches that were at least as thorough as this one differed by over 0.05 eV in five (by up to 1.2 eV, or about 50%), and in a sixth only one of them found a minimum with the molecule whole. So a lower structure is missed in a few per cent or more. In 25 cases, 1.3 to 2 times the area moved the energy by 0.02 eV on average (1%), and 0.19 at most. In 27 cases on nine crystalline faces, a slab half as thick again moved it by 0.01 eV on average (1%) and 0.08 at most, but on rutile TiO₂(110) the thickness moved it by up to 0.3 eV (12%).", "adsorption_energy_eV": {"r²SCAN+rVV10": -1.05, "rev-vdW-DF2": -0.94, "RPBE-D3": -0.99, "HSE06-D3": -1.05, "ωB97M-V": -0.96}, "agreement": "The 5 functionals agree on the sign. They span 0.11 eV, or 10% of r²SCAN+rVV10's value.", "log10_of_the_desorption_rate_per_s": {"about": "Only an estimate, which takes the binding energy for the barrier. Its prefactor of 1e15 per second is assumed, and could be off by two or three powers of ten. Each 0.1 eV of error in the energy is about another, and r²SCAN+rVV10 mostly binds too strongly, so the true rate is probably higher, and may lie outside the range. A reaction may come first.", "150 °C": {"r²SCAN+rVV10": 2, "range_over_the_functionals": [2, 4]}, "300 °C": {"r²SCAN+rVV10": 6, "range_over_the_functionals": [6, 7]}}, "in_r²SCAN+rVV10": {"geometry": {"about": "A bond here is a distance within 0.4 Å of the sum of two covalent radii, or 0.3 Å with H.", "binding": "Its P is bonded to 1 Zn of the surface.", "bonds_to_the_surface": {"adsorbate P (which had bonds to 3 H) to surface Zn (which had bonds to 3 O)": {"ang": [2.38], "bond_index_ICOBI": [0.32]}}, "height_of_its_lowest_P_over_the_outermost_O_ang": 2.02, "its_most_changed_bonds_free_and_adsorbed_ang": {"P–H": [[1.419, 1.404], [1.419, 1.404], [1.419, 1.414]]}, "angles_free_and_adsorbed_deg": {"at its bonded P": [[92.8, 92.8, 92.8], [99.3, 99.3, 101.3]]}, "largest_move_in_the_slab_but_for_H_ang": {"Zn": 0.4}, "shortest_distance_to_its_periodic_images_ang": 8.95}, "parts_of_the_energy_eV": {"straining_the_slab": 0.28, "straining_the_adsorbate": 0.09, "joining_the_two_in_those_shapes": -1.42}, "rVV10's_term_within_the_whole_eV": -0.17, "bader_charges_e": {"net_on_the_adsorbate's_atoms": 0.19, "at_its_closest_bonds_before_and_after": {"adsorbate P (which had bonds to 3 H)": [1.52, 1.68], "surface Zn (which had bonds to 3 O)": [1.25, 1.19]}}, "dipole_of_the_free_adsorbate_debye": 0.64, "shift_of_the_vacuum_level_on_adsorption_eV": -0.63, "vibrations": {"about": "Harmonic and unscaled. The slab is fixed but for atoms bonded to the adsorbate (unless 6.5 or more times as heavy as their partner), so some modes are partly the slab's. The zero-point change is with all of it fixed. The adsorbed list has only modes with over 12% of their kinetic energy on the adsorbate. Modes against the surface are rough, and those under 100 cm⁻¹ aren't listed.", "free_per_cm": [2404, 2403, 2392, 1132, 1132, 1000], "adsorbed_per_cm": [2495, 2477, 2418, 1119, 1086, 970, 436, 377, 266, 263, 213, 144], "change_of_zero_point_energy_on_adsorption_eV": 0.09}, "other_relaxed_structures": [{"binding": "Its P is near enough to the surface's Zn for a long or partial bond.", "closest_bonds": ["adsorbate P (which had bonds to 3 H) to surface Zn (which had bonds to 3 O), 2.90 Å"], "energy_from_the_same_zero_eV": -0.5}], "structure": {"about": "In Å, from the slab's nearest atom, with z along the outward normal.", "cell_ang": [[12.903, 0.0, 0.0], [0.0, 10.392, 0.0], [0.0, 0.0, 26.0]], "adsorbate": ["P 0.00 -1.30 2.00", "H 1.09 -2.16 2.23", "H 0.01 -0.59 3.23", "H -1.08 -2.16 2.24"], "nearest_atoms_of_the_slab": ["Zn 0.00 0.00 0.00", "O 0.00 -3.23 -0.02", "Zn 1.62 -2.62 -0.89", "Zn -1.62 -2.62 -0.89", "O 3.21 -3.25 -0.01", "O -3.21 -3.25 -0.01", "O 1.59 -0.67 -0.99", "O -1.59 -0.67 -0.99", "O 0.00 1.88 -0.03", "Zn 0.00 -5.04 -0.39"]}}, "orbital_levels_from_the_vacuum_eV": {"about": "A thin slab's edges differ from a thick crystal's, and may be those of either face. An empty level within 1.2 eV of the vacuum is left out.", "r²SCAN+rVV10": {"clean_slab_over_the_whole_zone": {"highest_filled": -5.9, "lowest_empty": -4.64}, "free_adsorbate": {"highest_filled": -6.95}, "with_the_adsorbate_on_the_mesh": {"highest_filled": -5.28, "lowest_empty": -3.99, "shares_of_those_on_the_adsorbate": [0.0, 0.01]}}, "HSE06": {"clean_slab_over_the_whole_zone": {"highest_filled": -6.7, "lowest_empty": -4.16}, "free_adsorbate": {"highest_filled": -7.51}, "with_the_adsorbate_on_the_mesh": {"highest_filled": -6.11, "lowest_empty": -3.53, "shares_of_those_on_the_adsorbate": [0.0, 0.01]}}}, "runs_below": "They are those on the slab with its adsorbate, and any that ran out of memory. The references' had like inputs, and are left out with their warnings. The first steps were stopped after six on purpose, which the DFT code can call a failure.", "run_times": ["search for poses with the learned potential PET-MAD-S 1.6.0 and D3 (132 atoms): 744 s on 16 vCPUs (AMD EPYC).", "r²SCAN+rVV10 first steps from several poses in the DFT code, 3 runs (132 atoms): 198 to 605 s each on 8 vCPUs (AMD EPYC, Intel Xeon).", "r²SCAN+rVV10 relaxation, 2 runs (132 atoms): 94 to 117 s each on 8 vCPUs (AMD EPYC).", "r²SCAN+rVV10 forces at displaced structures, for vibrations, in the DFT code (132 atoms): 882 s on 8 vCPUs (AMD EPYC).", "r²SCAN+rVV10 single point, 2 runs (132 atoms): 148 to 253 s each on 8 vCPUs (AMD EPYC).", "rev-vdW-DF2 and RPBE single points (132 atoms): 44 s on 8 vCPUs (AMD EPYC).", "HSE06 single point (132 atoms): 13 s on one H200.", "ωB97M-V single point (132 atoms): 19 s on one H200."]}